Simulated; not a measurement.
{"formula": "ZnB12H12", "space_group": "P-1", "property": "refractive index and optical absorption", "method": {"name": "r²SCAN+rVV10 by independent particles, moved to HSE06's gap, without excitons, local fields, phonons or spin–orbit coupling", "program": "dft", "known_error": "In our tests on 54 crystals with direct gaps over 1.2 eV, it missed the refractive index measured below the gap by 3% on average, while Abbe numbers were about a quarter too high, and absorption near the edge was often only half the measured."}, "notes": ["Local fields would lower the index and the absorption most for light polarised perpendicular to its chains.", "Coordinates of k are in the reciprocal axes of the conventional cell.", "The remaining notes are on the crystal's structure and ground state.", "The gap in r²SCAN+rVV10 is typically 20 to 30% too narrow, by our tests."], "caution": "The crystal's structure or ground state is in some doubt; see the notes after the results.", "structure": {"cell": {"a": 6.598, "b": 6.522, "c": 11.512, "alpha": 78.94, "beta": 80.42, "gamma": 69.12}, "sites": [["Zn", "2i", 0.2036, 0.1856, 0.2366], ["B", "2i", 0.063, 0.9649, 0.705], ["B", "2i", 0.0723, 0.8142, 0.8542], ["B", "2i", 0.1468, 0.0563, 0.8183], ["B", "2i", 0.1614, 0.6654, 0.7276], ["B", "2i", 0.288, 0.0569, 0.6697], ["B", "2i", 0.2909, 0.8151, 0.6138], ["B", "2i", 0.3028, 0.8134, 0.9111], ["B", "2i", 0.3053, 0.5718, 0.8552], ["B", "2i", 0.4696, 0.3364, 0.1801], ["B", "2i", 0.4785, 0.186, 0.3292], ["B", "2i", 0.4323, 0.963, 0.7972], ["B", "2i", 0.5528, 0.4279, 0.2935], ["H", "2i", 0.0416, 0.2229, 0.8571], ["H", "2i", 0.0934, 0.1865, 0.081], ["H", "2i", 0.1095, 0.9292, 0.3351], ["H", "2i", 0.0577, 0.561, 0.7032], ["H", "2i", 0.2969, 0.442, 0.1399], ["H", "2i", 0.2841, 0.224, 0.6059], ["H", "2i", 0.3122, 0.1863, 0.3933], ["H", "2i", 0.2856, 0.814, 0.5114], ["H", "2i", 0.4472, 0.5939, 0.3328], ["H", "2i", 0.3093, 0.8127, 0.0135], ["H", "2i", 0.3081, 0.4051, 0.919], ["H", "2i", 0.4643, 0.9325, 0.178]], "relaxed_in": "r²SCAN+rVV10", "starting_structure": "a guess, made by putting other elements into another crystal's structure, and relaxing or resizing it with learned potentials"}, "values": {"refractive_index_at_long_wavelengths": 1.84, "electronic_permittivity": 3.4, "refractive_index_at_589_nm": 1.87, "refractive_index_at_589_nm_by_polarisation": {"at 28° from c": 1.83, "at 40° from b": 1.84, "along a": 1.95}, "birefringence_at_long_wavelengths": 0.11, "birefringence_at_589_nm": 0.121, "abbe_number": 40, "onset_of_direct_absorption_at_1_per_μm_eV": 6.02, "onset_above_band_gap_eV": 0.38, "onset_of_direct_absorption_at_10_per_μm_eV": 6.75, "direct_absorption_at_589_nm_per_μm": 0, "efficiency_of_an_ideal_solar_cell_0.5_μm_thick_by_direct_absorption_percent": 0.0}, "ground_state": {"method": "r²SCAN+rVV10", "program": "dft", "energy_above_hull_meV_per_atom": 0, "magnetic_order": "none"}, "notes_on_the_results": {"notes": ["Every transition is moved up by 0.90 eV, which makes the least direct gap 5.67 eV, as in HSE06. The band gap in HSE06 is 5.64 eV, and without phonons nothing is absorbed between the two.", "The transition across r²SCAN+rVV10's least direct gap, at a point near k = (0, 0.21, 0.16), is forbidden or nearly so: its Kane energy 2|p|²/m is under 0.01 eV. The first transition at that point whose mean Kane energy is 1 eV or more lies 1.17 eV higher.", "Direct absorption that is under 1 per μm, but can still matter in a thick piece, begins at the least direct gap of 5.67 eV.", "Some polarisation reaches 1 per μm at 5.93 eV, and at 6.24 eV all of them do, a spread of 0.31 eV. The first polarisation lies at 11° from a and the last at 34° from c, 86° apart.", "Up to 13 eV, the mean ε₂, smoothed by 0.1 eV, has peaks of 1.7 at 6.9 eV, 5.5 at 7.8 eV, 7.7 at 8.5 eV and 6.4 at 9.9 eV.", "The onsets share the error of HSE06's gap. In our tests on crystals other than halides to which it gave 4 to 6 eV, HSE06 missed 14 measured band gaps by 0.4 eV on average, nearly always too narrow, and 28 edges of absorption by as much, either way.", "The remaining notes are on the crystal's structure and ground state.", "The crystal's relaxation moved far from the starting structure."]}, "run_times": {"this_property": ["HSE06 single point with band energies (50 atoms, 12 k-points, bands at 9 k-points): 46 s on 16 vCPUs (Intel Xeon).", "r²SCAN+rVV10 single point with independent-particle optics (50 atoms, 40 k-points, 20-point k-mesh for the optics, 175 bands, k·p interpolation between the k-points): 64 s on 16 vCPUs (Intel Xeon).", "r²SCAN+rVV10 single point with independent-particle optics (50 atoms, 40 k-points, 1 k-point for the optics, 79 empty bands): 24 s on 16 vCPUs (Intel Xeon).", "Together these used 36 vCPU-minutes."]}}